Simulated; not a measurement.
{"material": "amorphous Y₂O₃ on SiGe", "family": "amorphous insulators on silicon, germanium and other cubic channels", "design": {"channel": "SiGe", "host": "Y", "guest": null, "share": 0.3, "nitrogen": 0}, "what": "one periodic stack of amorphous Y₂O₃ and SiGe(001), with two interfaces", "formula": "Y46Ge44O85Si44", "method": "A stack is periodic, with two abrupt interfaces on SiGe(001), and has no native oxide, interlayer, hydrogen or fixed charge. The insulator has just enough extra anions to take the electrons of the faces' cut bonds. The channel is an unstrained, ordered cell of eight atoms, and not a random alloy. The insulator was melted and quenched between the faces by the learned potential PET-MAD, with every mass set to 25 u, under restraints that keep the channel whole, its back bonds free of anions, the anions apart and the film unpolarised. Then r²SCAN relaxed it for up to about eight steps at one k-point, with the channel's inner planes held, and lined up the two sides by the potentials at their atoms. The insulator's edges are medians over 6 cells of the glass alone, which PET-MAD quenched and r²SCAN relaxed. They are from PBE0 with 1/ε∞ of exact exchange, in one snapshot of PET-MAD's zero-point and 300 K vibrations. The channel's edges are HSE06's at r²SCAN's lattice, with the valence edge raised as spin–orbit coupling raises r²SCAN's. The code is our DFT code, but for the channel's lattice and spin–orbit shift and the glass's ε∞, which are VASP's.", "check_against_measurements": {"summary": "This method failed its check, against internal photoemission from one group on 12 channels and photoemission from seven groups on silicon. Between channels, a change in the insulator's conduction edge over the channel's valence edge was 0.68 eV off (root mean square), where 0.5 was allowed and predicting no change gives 0.70. A change of insulator was 0.69 eV off for electrons, against 0.64, and 0.87 for holes, against 0.92. Without silica, both were about twice as far off as predicting no change. Against internal photoemission, the conduction edges of insulators other than silica lay 0.5 eV too low on silicon, on average, and 0.5 eV too high on germanium. Barriers for holes were 0.7 eV too high on average, and Al₂O₃'s and HfO₂'s on silicon 0.9 to 2.3 eV too high. Nine of the alloy channels weren't compared, SiGe among them. The channel's gap, which the barrier for electrons subtracts, is unchecked, as are the density, the permittivity and the bonds.", "properties": {}}, "caveats": ["The potential feels no long-range field, and it sets where the ions near the interface end up, and so the interface's dipole. Melting eight pairs again in r²SCAN moved their mean barriers by up to 0.7 eV, and the standard errors leave that out.", "A stack has a gap if r²SCAN gives it over 0.3 eV at its one k-point. The others are averaged in, and the mean is unsound if they are the majority.", "By our own rule, a cell is partly crystallised if its cations' strongest Bragg peak is over half a perfect crystal's. Glassy ones have 0.15 to 0.4 of it, and some lie between.", "The hybrid's gaps of these glasses can miss those of real films by about 2 eV either way. Silica's is 9.9 eV against a measured 8.9 (Afanas'ev and Stesmans, 2000)."], "this_stack": {"electron_barrier_ev": 1.339, "hole_barrier_ev": 3.244, "r2scan_gap_at_one_k_point_ev": 0.969}, "mean_of_all_stacks": {"electron_barrier_ev": 1.813, "hole_barrier_ev": 2.77, "percent_with_a_gap": 100.0}, "partly_crystallised": false, "strongest_bragg_peak_of_the_cations": 0.235, "mean_atom_of_the_channel_faces": {"bonds_to_insulator_anions": 2.125, "bonds_to_insulator_cations": 0.0, "bonds_along_the_face": 0.0, "share_with_under_four_bonds": 0.0}, "largest_force_left_ev_angstrom": 0.36, "quench_ps": 13.8, "structure_from_learned_potential": {"lattice_angstrom": [[11.106, 0.0, 0.0], [0.0, 11.106, 0.0], [0.0, 0.0, 30.99]], "sites_fractional": [["Si", 0.9771, 0.9812, 0.4463], ["Ge", 0.2786, 0.2528, 0.4474], ["Si", 0.0298, 0.5201, 0.4491], ["Ge", 0.2321, 0.7478, 0.4502], ["Si", 0.5819, 0.0111, 0.4767], ["Ge", 0.7312, 0.2432, 0.4412], ["Si", 0.4779, 0.4843, 0.4552], ["Ge", 0.7654, 0.7533, 0.4463], ["Si", 0.1267, 0.3712, 0.4067], ["Ge", 0.4028, 0.1054, 0.4049], ["Si", 0.1201, 0.8815, 0.4024], ["Ge", 0.3789, 0.6255, 0.408], ["Si", 0.6113, 0.3866, 0.4035], ["Ge", 0.8723, 0.1187, 0.4007], ["Si", 0.6192, 0.8873, 0.4113], ["Ge", 0.8871, 0.6179, 0.4024], ["Si", 0.0033, 0.2493, 0.3601], ["Ge", 0.2509, 0.0072, 0.3594], ["Si", 0.0047, 0.7509, 0.3581], ["Ge", 0.2478, 0.5016, 0.3603], ["Si", 0.5007, 0.2508, 0.3586], ["Ge", 0.7413, 0.9958, 0.3584], ["Si", 0.5029, 0.7539, 0.363], ["Ge", 0.7467, 0.501, 0.3591], ["Si", 0.1223, 0.125, 0.3136], ["Ge", 0.3778, 0.375, 0.3136], ["Si", 0.1223, 0.625, 0.3136], ["Ge", 0.3778, 0.875, 0.3136], ["Si", 0.6223, 0.125, 0.3136], ["Ge", 0.8778, 0.375, 0.3136], ["Si", 0.6223, 0.625, 0.3136], ["Ge", 0.8778, 0.875, 0.3136], ["Si", 0.0027, 0.0, 0.2688], ["Ge", 0.2472, 0.25, 0.2688], ["Si", 0.0027, 0.5, 0.2688], ["Ge", 0.2472, 0.75, 0.2688], ["Si", 0.5027, 0.0, 0.2688], ["Ge", 0.7472, 0.25, 0.2688], ["Si", 0.5027, 0.5, 0.2688], ["Ge", 0.7472, 0.75, 0.2688], ["Si", 0.1223, 0.375, 0.224], ["Ge", 0.3778, 0.125, 0.224], ["Si", 0.1223, 0.875, 0.224], ["Ge", 0.3778, 0.625, 0.224], ["Si", 0.6223, 0.375, 0.224], ["Ge", 0.8778, 0.125, 0.224], ["Si", 0.6223, 0.875, 0.224], ["Ge", 0.8778, 0.625, 0.224], ["Si", 0.0027, 0.25, 0.1792], ["Ge", 0.2472, 0.0, 0.1792], ["Si", 0.0027, 0.75, 0.1792], ["Ge", 0.2472, 0.5, 0.1792], ["Si", 0.5027, 0.25, 0.1792], ["Ge", 0.7472, 0.0, 0.1792], ["Si", 0.5027, 0.75, 0.1792], ["Ge", 0.7472, 0.5, 0.1792], ["Si", 0.1223, 0.125, 0.1344], ["Ge", 0.3778, 0.375, 0.1344], ["Si", 0.1223, 0.625, 0.1344], ["Ge", 0.3778, 0.875, 0.1344], ["Si", 0.6223, 0.125, 0.1344], ["Ge", 0.8778, 0.375, 0.1344], ["Si", 0.6223, 0.625, 0.1344], ["Ge", 0.8778, 0.875, 0.1344], ["Si", 0.0056, 0.9979, 0.0887], ["Ge", 0.2425, 0.2549, 0.0893], ["Si", 0.003, 0.5004, 0.0882], ["Ge", 0.2473, 0.7517, 0.0862], ["Si", 0.502, 0.001, 0.0894], ["Ge", 0.7534, 0.2439, 0.0879], ["Si", 0.5053, 0.5016, 0.0891], ["Ge", 0.7471, 0.7505, 0.091], ["Si", 0.1179, 0.3766, 0.0409], ["Ge", 0.3749, 0.1283, 0.0463], ["Si", 0.1188, 0.8747, 0.0388], ["Ge", 0.3905, 0.6339, 0.0433], ["Si", 0.6286, 0.3767, 0.0446], ["Ge", 0.9054, 0.1399, 0.0436], ["Si", 0.6292, 0.8787, 0.0461], ["Ge", 0.8818, 0.6339, 0.0457], ["Si", 0.0361, 0.2572, 0.9822], ["Ge", 0.2286, 0.0312, 0.9973], ["Si", 0.9745, 0.7666, 0.9944], ["Ge", 0.2676, 0.4979, 0.0002], ["Si", 0.4855, 0.2691, 0.0038], ["Ge", 0.7799, 0.9908, 0.005], ["Si", 0.5331, 0.7428, 0.9987], ["Ge", 0.7409, 0.526, 0.9994], ["O", 0.6921, 0.6359, 0.8563], ["O", 0.4187, 0.1074, 0.7892], ["O", 0.8659, 0.8601, 0.9767], ["Y", 0.0015, 0.3735, 0.6191], ["Y", 0.6013, 0.3761, 0.6085], ["Y", 0.5962, 0.4877, 0.8263], ["Y", 0.1686, 0.158, 0.8995], ["O", 0.854, 0.2257, 0.7607], ["O", 0.1253, 0.2965, 0.8409], ["O", 0.9039, 0.0375, 0.5728], ["Y", 0.7907, 0.7046, 0.9128], ["Y", 0.5109, 0.0069, 0.9373], ["O", 0.0937, 0.7507, 0.726], ["Y", 0.7098, 0.1201, 0.7868], ["O", 0.7409, 0.7082, 0.5016], ["O", 0.6654, 0.8507, 0.8953], ["O", 0.9951, 0.0688, 0.8868], ["Y", 0.7367, 0.1416, 0.6725], ["Y", 0.2511, 0.4562, 0.8363], ["O", 0.2872, 0.5935, 0.6838], ["O", 0.6391, 0.3202, 0.5429], ["O", 0.4224, 0.0839, 0.5748], ["O", 0.6619, 0.1592, 0.6088], ["O", 0.5266, 0.5291, 0.7544], ["O", 0.6051, 0.3007, 0.7978], ["Y", 0.5092, 0.9606, 0.7192], ["O", 0.3343, 0.3539, 0.7793], ["O", 0.6418, 0.385, 0.6827], ["O", 0.4962, 0.7701, 0.8146], ["O", 0.3856, 0.3754, 0.9923], ["O", 0.8837, 0.8708, 0.4626], ["O", 0.2234, 0.5746, 0.7795], ["Y", 0.851, 0.4457, 0.7104], ["O", 0.9823, 0.4981, 0.4979], ["Y", 0.006, 0.1643, 0.7136], ["Y", 0.0782, 0.169, 0.5412], ["O", 0.9031, 0.2875, 0.9631], ["O", 0.8189, 0.9892, 0.8239], ["Y", 0.2284, 0.1855, 0.7904], ["Y", 0.4979, 0.3124, 0.7368], ["O", 0.803, 0.5099, 0.946], ["O", 0.4897, 0.7513, 0.6996], ["Y", 0.0247, 0.951, 0.6226], ["Y", 0.0195, 0.9679, 0.8241], ["O", 0.8943, 0.0185, 0.6868], ["Y", 0.4223, 0.4098, 0.9205], ["O", 0.1175, 0.3216, 0.9427], ["O", 0.1737, 0.0344, 0.5785], ["O", 0.9205, 0.8103, 0.8778], ["Y", 0.4876, 0.7278, 0.8842], ["Y", 0.0312, 0.6688, 0.7847], ["Y", 0.4986, 0.1977, 0.8487], ["O", 0.1686, 0.2944, 0.6009], ["O", 0.4665, 0.0148, 0.8731], ["O", 0.4843, 0.5696, 0.6225], ["O", 0.6323, 0.6443, 0.9783], ["Y", 0.569, 0.9674, 0.6063], ["O", 0.3384, 0.3261, 0.6824], ["O", 0.0117, 0.6845, 0.9526], ["O", 0.1895, 0.8353, 0.6471], ["Y", 0.3183, 0.9384, 0.541], ["Y", 0.5811, 0.5804, 0.6874], ["O", 0.2333, 0.7836, 0.5068], ["O", 0.6613, 0.9486, 0.6682], ["Y", 0.3447, 0.9239, 0.8264], ["O", 0.5289, 0.2257, 0.9559], ["O", 0.1401, 0.0783, 0.6692], ["O", 0.4244, 0.5407, 0.8624], ["Y", 0.9922, 0.4568, 0.9176], ["O", 0.4437, 0.816, 0.5777], ["Y", 0.2145, 0.4379, 0.7256], ["O", 0.099, 0.1212, 0.9785], ["Y", 0.5758, 0.6712, 0.552], ["Y", 0.2948, 0.1437, 0.6288], ["Y", 0.9534, 0.3384, 0.8092], ["O", 0.2045, 0.0521, 0.8419], ["O", 0.7011, 0.5382, 0.581], ["O", 0.9132, 0.2917, 0.5631], ["O", 0.3396, 0.2862, 0.879], ["O", 0.4222, 0.3275, 0.5894], ["O", 0.0205, 0.0453, 0.4899], ["Y", 0.1262, 0.7394, 0.8897], ["Y", 0.1837, 0.9189, 0.7147], ["O", 0.5994, 0.1474, 0.7226], ["Y", 0.3884, 0.684, 0.7597], ["O", 0.1269, 0.8077, 0.8232], ["O", 0.6698, 0.9282, 0.759], ["O", 0.6737, 0.989, 0.5186], ["O", 0.4063, 0.9779, 0.6569], ["Y", 0.8116, 0.8477, 0.7081], ["O", 0.0376, 0.4813, 0.6813], ["O", 0.7025, 0.8052, 0.584], ["O", 0.4452, 0.0004, 0.4929], ["O", 0.9509, 0.5388, 0.5848], ["O", 0.2035, 0.6046, 0.598], ["O", 0.9362, 0.7901, 0.6543], ["O", 0.5239, 0.5531, 0.4975], ["O", 0.3386, 0.879, 0.7535], ["O", 0.6902, 0.1481, 0.8709], ["Y", 0.7398, 0.2884, 0.9165], ["O", 0.713, 0.0515, 0.9573], ["O", 0.872, 0.3714, 0.8729], ["O", 0.7711, 0.621, 0.6824], ["O", 0.0961, 0.0441, 0.7617], ["O", 0.3033, 0.0364, 0.947], ["O", 0.1292, 0.6233, 0.4629], ["O", 0.9793, 0.7824, 0.568], ["Y", 0.0915, 0.6423, 0.5425], ["O", 0.918, 0.4988, 0.7728], ["Y", 0.8284, 0.6737, 0.6126], ["Y", 0.8148, 0.9969, 0.8952], ["Y", 0.7644, 0.1661, 0.5457], ["Y", 0.3675, 0.7545, 0.6412], ["O", 0.2693, 0.5372, 0.945], ["Y", 0.0956, 0.6665, 0.6626], ["Y", 0.8158, 0.4459, 0.5304], ["O", 0.8198, 0.2862, 0.4855], ["O", 0.4793, 0.8135, 0.9576], ["O", 0.5887, 0.377, 0.8861], ["O", 0.3111, 0.7956, 0.8821], ["O", 0.2483, 0.2058, 0.5024], ["O", 0.866, 0.7743, 0.7722], ["O", 0.889, 0.283, 0.6686], ["Y", 0.8387, 0.8775, 0.5347], ["Y", 0.3121, 0.4554, 0.6241], ["O", 0.0966, 0.3013, 0.7521], ["Y", 0.452, 0.2348, 0.529], ["Y", 0.7166, 0.8157, 0.815], ["O", 0.0879, 0.5598, 0.8646], ["O", 0.3934, 0.3669, 0.4701], ["O", 0.6088, 0.1581, 0.4708]]}, "structure_after_r2scan": {"lattice_angstrom": [[11.106, 0.0, 0.0], [0.0, 11.106, 0.0], [0.0, 0.0, 30.99]], "sites_fractional": [["Si", 0.9847, 0.9778, 0.4439], ["Ge", 0.2876, 0.2485, 0.4479], ["Si", 0.027, 0.5139, 0.447], ["Ge", 0.2313, 0.7372, 0.4493], ["Si", 0.6032, 0.9898, 0.4765], ["Ge", 0.7156, 0.2278, 0.4432], ["Si", 0.4849, 0.4777, 0.4517], ["Ge", 0.7787, 0.7519, 0.442], ["Si", 0.1295, 0.3636, 0.4075], ["Ge", 0.4025, 0.0964, 0.4053], ["Si", 0.1268, 0.8774, 0.4013], ["Ge", 0.3806, 0.6222, 0.4074], ["Si", 0.6106, 0.3741, 0.4018], ["Ge", 0.8705, 0.1177, 0.4024], ["Si", 0.6307, 0.8827, 0.4092], ["Ge", 0.8897, 0.6111, 0.3993], ["Si", 0.0014, 0.2482, 0.3602], ["Ge", 0.2511, 0.0062, 0.358], ["Si", 0.0055, 0.7502, 0.3572], ["Ge", 0.2466, 0.4993, 0.3604], ["Si", 0.4951, 0.2433, 0.358], ["Ge", 0.7444, 0.996, 0.3571], ["Si", 0.5042, 0.7538, 0.3625], ["Ge", 0.7442, 0.4954, 0.358], ["Si", 0.1223, 0.125, 0.3136], ["Ge", 0.3778, 0.375, 0.3136], ["Si", 0.1223, 0.625, 0.3136], ["Ge", 0.3778, 0.875, 0.3136], ["Si", 0.6223, 0.125, 0.3136], ["Ge", 0.8778, 0.375, 0.3136], ["Si", 0.6223, 0.625, 0.3136], ["Ge", 0.8778, 0.875, 0.3136], ["Si", 0.0027, 0.0, 0.2688], ["Ge", 0.2472, 0.25, 0.2688], ["Si", 0.0027, 0.5, 0.2688], ["Ge", 0.2472, 0.75, 0.2688], ["Si", 0.5027, 0.0, 0.2688], ["Ge", 0.7472, 0.25, 0.2688], ["Si", 0.5027, 0.5, 0.2688], ["Ge", 0.7472, 0.75, 0.2688], ["Si", 0.1223, 0.375, 0.224], ["Ge", 0.3778, 0.125, 0.224], ["Si", 0.1223, 0.875, 0.224], ["Ge", 0.3778, 0.625, 0.224], ["Si", 0.6223, 0.375, 0.224], ["Ge", 0.8778, 0.125, 0.224], ["Si", 0.6223, 0.875, 0.224], ["Ge", 0.8778, 0.625, 0.224], ["Si", 0.0027, 0.25, 0.1792], ["Ge", 0.2472, 0.0, 0.1792], ["Si", 0.0027, 0.75, 0.1792], ["Ge", 0.2472, 0.5, 0.1792], ["Si", 0.5027, 0.25, 0.1792], ["Ge", 0.7472, 0.0, 0.1792], ["Si", 0.5027, 0.75, 0.1792], ["Ge", 0.7472, 0.5, 0.1792], ["Si", 0.1223, 0.125, 0.1344], ["Ge", 0.3778, 0.375, 0.1344], ["Si", 0.1223, 0.625, 0.1344], ["Ge", 0.3778, 0.875, 0.1344], ["Si", 0.6223, 0.125, 0.1344], ["Ge", 0.8778, 0.375, 0.1344], ["Si", 0.6223, 0.625, 0.1344], ["Ge", 0.8778, 0.875, 0.1344], ["Si", 0.0048, 0.9991, 0.0892], ["Ge", 0.2418, 0.2556, 0.0891], ["Si", 0.0025, 0.5001, 0.0881], ["Ge", 0.2477, 0.7511, 0.0868], ["Si", 0.5013, 0.9999, 0.09], ["Ge", 0.7528, 0.2453, 0.0884], ["Si", 0.5041, 0.5019, 0.089], ["Ge", 0.747, 0.7499, 0.0911], ["Si", 0.1153, 0.3759, 0.0399], ["Ge", 0.3741, 0.1254, 0.0471], ["Si", 0.1193, 0.8752, 0.0398], ["Ge", 0.3891, 0.6332, 0.0427], ["Si", 0.6266, 0.3749, 0.0444], ["Ge", 0.904, 0.1409, 0.0441], ["Si", 0.626, 0.877, 0.0462], ["Ge", 0.8794, 0.632, 0.0452], ["Si", 0.0306, 0.2502, 0.9837], ["Ge", 0.2312, 0.0273, 0.998], ["Si", 0.9706, 0.7722, 0.9966], ["Ge", 0.2664, 0.4956, 0.9999], ["Si", 0.481, 0.2665, 0.0056], ["Ge", 0.7782, 0.9916, 0.0083], ["Si", 0.5316, 0.7413, 0.9987], ["Ge", 0.7393, 0.5225, 0.9989], ["O", 0.6794, 0.6296, 0.8598], ["O", 0.4093, 0.1106, 0.7855], ["O", 0.8638, 0.8665, 0.9788], ["Y", 0.0097, 0.3733, 0.6152], ["Y", 0.5972, 0.3939, 0.6118], ["Y", 0.5952, 0.4728, 0.8299], ["Y", 0.1673, 0.147, 0.9032], ["O", 0.8452, 0.2224, 0.7529], ["O", 0.1077, 0.298, 0.8444], ["O", 0.9263, 0.033, 0.5731], ["Y", 0.7819, 0.6972, 0.915], ["Y", 0.521, 0.0006, 0.9336], ["O", 0.0594, 0.7425, 0.7273], ["Y", 0.7066, 0.1124, 0.7832], ["O", 0.7568, 0.7121, 0.4976], ["O", 0.6595, 0.8481, 0.8983], ["O", 0.9944, 0.0568, 0.8899], ["Y", 0.7399, 0.1289, 0.6738], ["Y", 0.2398, 0.4535, 0.8396], ["O", 0.2734, 0.5876, 0.687], ["O", 0.644, 0.3147, 0.5497], ["O", 0.4337, 0.0717, 0.5698], ["O", 0.672, 0.1295, 0.6096], ["O", 0.522, 0.5145, 0.7597], ["O", 0.6031, 0.2827, 0.8], ["Y", 0.5072, 0.9473, 0.7206], ["O", 0.3233, 0.3517, 0.7838], ["O", 0.6487, 0.3748, 0.6839], ["O", 0.4884, 0.7651, 0.8169], ["O", 0.381, 0.3703, 0.9928], ["O", 0.8992, 0.861, 0.4576], ["O", 0.2123, 0.5717, 0.7825], ["Y", 0.8507, 0.4238, 0.7081], ["O", 0.97, 0.4937, 0.4947], ["Y", 0.0125, 0.1567, 0.71], ["Y", 0.0877, 0.1528, 0.5433], ["O", 0.8986, 0.2777, 0.9613], ["O", 0.813, 0.9945, 0.8262], ["Y", 0.2192, 0.1822, 0.7937], ["Y", 0.4842, 0.2929, 0.7412], ["O", 0.7995, 0.5011, 0.9452], ["O", 0.491, 0.7375, 0.7054], ["Y", 0.0346, 0.934, 0.6224], ["Y", 0.0121, 0.9653, 0.8262], ["O", 0.8974, 0.007, 0.6905], ["Y", 0.4136, 0.3957, 0.921], ["O", 0.1118, 0.314, 0.9427], ["O", 0.189, 0.0129, 0.5788], ["O", 0.9066, 0.804, 0.8774], ["Y", 0.4773, 0.7162, 0.8862], ["Y", 0.014, 0.6582, 0.7887], ["Y", 0.4886, 0.183, 0.8489], ["O", 0.1695, 0.2672, 0.6028], ["O", 0.4488, 0.9997, 0.8717], ["O", 0.4775, 0.5467, 0.6359], ["O", 0.6338, 0.6446, 0.9781], ["Y", 0.5773, 0.9526, 0.6079], ["O", 0.3303, 0.3176, 0.6891], ["O", 0.008, 0.6978, 0.9537], ["O", 0.1908, 0.8142, 0.6504], ["Y", 0.3353, 0.9154, 0.5412], ["Y", 0.5869, 0.5674, 0.6955], ["O", 0.2396, 0.7699, 0.5058], ["O", 0.6658, 0.928, 0.6707], ["Y", 0.3266, 0.9071, 0.8277], ["O", 0.525, 0.2202, 0.958], ["O", 0.1466, 0.0572, 0.67], ["O", 0.42, 0.529, 0.8632], ["Y", 0.9753, 0.4251, 0.9114], ["O", 0.446, 0.794, 0.5815], ["Y", 0.205, 0.4332, 0.7299], ["O", 0.0997, 0.1159, 0.9796], ["Y", 0.5869, 0.6976, 0.5375], ["Y", 0.2989, 0.1198, 0.6274], ["Y", 0.9408, 0.3243, 0.8068], ["O", 0.1963, 0.0466, 0.8432], ["O", 0.6793, 0.554, 0.576], ["O", 0.9279, 0.2867, 0.5589], ["O", 0.3297, 0.2732, 0.8784], ["O", 0.4241, 0.3181, 0.5944], ["O", 0.022, 0.031, 0.4905], ["Y", 0.1106, 0.7319, 0.891], ["Y", 0.1679, 0.9018, 0.7189], ["O", 0.593, 0.1349, 0.7213], ["Y", 0.3858, 0.6717, 0.7641], ["O", 0.1163, 0.8039, 0.8234], ["O", 0.6654, 0.9225, 0.7613], ["O", 0.7194, 0.9998, 0.5093], ["O", 0.4144, 0.9602, 0.6554], ["Y", 0.8181, 0.833, 0.7099], ["O", 0.0383, 0.4638, 0.6817], ["O", 0.7119, 0.8163, 0.5773], ["O", 0.5028, 0.9051, 0.5005], ["O", 0.9259, 0.5308, 0.5816], ["O", 0.1685, 0.5504, 0.5998], ["O", 0.9319, 0.7827, 0.652], ["O", 0.5475, 0.5453, 0.4918], ["O", 0.3289, 0.8643, 0.7541], ["O", 0.6595, 0.1207, 0.8818], ["Y", 0.7221, 0.2681, 0.9214], ["O", 0.717, 0.0545, 0.9601], ["O", 0.8468, 0.3427, 0.8695], ["O", 0.7739, 0.6072, 0.6804], ["O", 0.0892, 0.0392, 0.763], ["O", 0.3024, 0.0316, 0.9469], ["O", 0.1264, 0.6152, 0.4624], ["O", 0.991, 0.7726, 0.5678], ["Y", 0.0834, 0.6218, 0.5419], ["O", 0.9101, 0.486, 0.7718], ["Y", 0.8165, 0.6743, 0.6104], ["Y", 0.8137, 0.9883, 0.8987], ["Y", 0.7775, 0.1615, 0.5503], ["Y", 0.374, 0.7425, 0.6471], ["O", 0.2729, 0.5317, 0.9442], ["Y", 0.086, 0.6523, 0.6644], ["Y", 0.8027, 0.4445, 0.5293], ["O", 0.7994, 0.2792, 0.487], ["O", 0.4756, 0.8085, 0.957], ["O", 0.579, 0.36, 0.8872], ["O", 0.2979, 0.7761, 0.8811], ["O", 0.2593, 0.1965, 0.5025], ["O", 0.847, 0.7579, 0.7762], ["O", 0.8946, 0.2689, 0.6627], ["Y", 0.8663, 0.8794, 0.5303], ["Y", 0.307, 0.4364, 0.6311], ["O", 0.0885, 0.2911, 0.7539], ["Y", 0.4594, 0.2373, 0.5323], ["Y", 0.7065, 0.8145, 0.8189], ["O", 0.0675, 0.5556, 0.8645], ["O", 0.3979, 0.3665, 0.4708], ["O", 0.582, 0.1401, 0.4721]]}, "definitions": "The barrier for holes is the channel's valence edge less the insulator's, and that for electrons is the insulator's conduction edge less the channel's. By our own rule, the glass's valence edge passes over one filled level for every 20 anions, which in oxides usually puts it 0.2 to 0.7 eV under the highest, and with nitrogen can put it further. Its conduction edge passes over up to as many empty levels that are spread over fewer than ten atoms.", "run_times": ["r²SCAN and HSE06 on the channel's crystal in our DFT code (8 atoms): 40 s on 16 vCPUs (AMD EPYC).", "melt, quench and vibrations of the glass with PET-MAD, 6 runs (100 atoms): 794 to 1,457 s each on 4 vCPUs (AMD EPYC, Intel Xeon).", "r²SCAN relaxation of the glass in our DFT code, 6 runs (100 atoms): 71 to 793 s each on 16 vCPUs (AMD EPYC, Intel Xeon).", "levels of the glass in our DFT code, once with HSE06 and twice with dielectric-dependent PBE0, 6 runs (100 atoms): 268 to 374 s each on 16 vCPUs (AMD EPYC, Intel Xeon).", "melt and quench of the insulator on the channel with PET-MAD, 10 runs (219 atoms): 549 to 1,257 s each on 16 vCPUs (AMD EPYC, Intel Xeon).", "r²SCAN relaxation of the stack in our DFT code, 10 runs (219 atoms): 141 to 454 s each on 16 vCPUs (AMD EPYC, Intel Xeon)."]}